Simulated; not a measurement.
{"formula": "IrF4", "space_group": "P2_12_12_1", "property": "Mössbauer parameters", "of": {"nucleus": "193Ir"}, "method": {"name": "r²SCAN", "program": "dft", "known_error": "These runs use the DFT code's usual PAW data, as the ground state did."}, "notes": ["The hyperfine field rests on the calculated magnetic order, leaves out its orbital and dipolar parts, which can be as large, and isn't given as a value. It has hardly been tested at this nucleus, and may be several times off.", "Spin–orbit coupling is left out, which can move the gradients at and beside Ir. In our tests it moved some heavy elements' by next to nothing, and Bi's in Bi₂Se₃ by over half.", "The gradients are those of the magnetic state, whose order, uneven filling of the orbitals or slight distortion can give a site a gradient or an asymmetry that the structure's symmetry forbids.", "The gradient at Ir depends on how its open d shell is filled, which spin–orbit coupling, left out here, can change. In our tests on four salts of Fe with nearly degenerate d orbitals, the splittings were mostly 1.6 to 3 times too large.", "The remaining notes are on the crystal's structure and ground state.", "The magnetic orders were compared without spin–orbit coupling, which is strong on Ir, and can change which is lowest.", "r²SCAN can choose the wrong magnetic order, or give one to a crystal that really has none."], "caution": "The crystal's structure or ground state is in some doubt; see the notes after the results.", "structure": {"cell": {"a": 4.98, "b": 5.502, "c": 9.152}, "sites": [["Ir", "4a", 0.1624, 0.1284, 0.1216], ["F", "4a", 0.0319, 0.8622, 0.7376], ["F", "4a", 0.0278, 0.8362, 0.2305], ["F", "4a", 0.1804, 0.0844, 0.49], ["F", "4a", 0.1784, 0.6104, 0.4982]], "relaxed_in": "r²SCAN", "starting_structure": "a calculated one from the Open Quantum Materials Database"}, "values": {"sites": {"Ir": {"isomer_shift_mm_per_s": -1.96, "quadrupole_splitting_mm_per_s": -3.79, "Vzz_1e21_V_per_m2": -24.4, "asymmetry": 0.17, "Vzz_axis": "towards a neighbouring F", "contact_hyperfine_field_T": null}}}, "ground_state": {"method": "r²SCAN", "program": "dft", "energy_above_hull_meV_per_atom": 19, "magnetic_order": "ferromagnetic"}, "notes_on_the_results": {"notes": ["The parameters are for atoms at rest. Velocities are for the γ ray of 73 keV. The splitting has the sign of eQVzz, for the ground level's tabulated quadrupole moment Q of +751 mb (Stone, IAEA, INDC(NDS)-0833, 2021).", "At Ir the calculation gives a contact hyperfine field of −42.5 T, counted as positive along the crystal's net spin moment.", "By Löwdin's projections in the DFT code, Ir's d orbitals hold 6.73 electrons, and dxy + dx²−y² − (dxz + dyz)/2 − dz² is −0.50, with z along the axis of Vzz. These counts move charge from anions to cations, so they compare only between sites with like neighbours, and to about 0.03 electron. A positive imbalance makes Vzz more positive, but uneven p orbitals, which aren't counted, often outweigh it.", "The isomer shift is against Ir metal, from the density at the nucleus by a straight line that is fitted to the measured shifts of 7 sites. So few sites make the known error itself unsure, and five of them are complex ions, which we calculated in salts of our own choice.", "The remaining notes are on the crystal's structure and ground state.", "Another structure of this formula, one from the Materials Project in space group Fdd2, lies 19 meV per atom below the crystal.", "Without a U, the gap in r²SCAN of a compound with moments on an open d shell can be several times too narrow.", "We don't give the band gap with spin–orbit coupling, which is in doubt."]}, "run_times": {"this_property": ["r²SCAN single point with electric field gradients (20 atoms, 160 k-points, spin-polarised): 1.9 min on 4 vCPUs (Intel Xeon).", "r²SCAN single point (20 atoms, 160 k-points, spin-polarised): 57 s on 16 vCPUs (AMD EPYC).", "Together these used 23 vCPU-minutes."]}}